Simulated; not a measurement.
{"formula": "LaTi2Ga4", "space_group": "I4/mmm", "property": "a calculation that gave no result", "of": {"calculation": "magnetocrystalline anisotropy", "settings": {"functional": "r2SCAN", "self-consistent": false}}, "method": {"name": "magnetocrystalline anisotropy, for the crystal as relaxed in r²SCAN", "program": "dft"}, "notes": ["The remaining notes are on the crystal's structure and ground state.", "r²SCAN can give a metal moments that are too large, or that the real one lacks, and can choose the wrong order."], "structure": {"cell": {"a": 6.842, "c": 5.628}, "sites": [["La", "2a", 0, 0, 0], ["Ti", "4d", 0, 0.5, 0.25], ["Ga", "8h", 0.309, 0.309, 0]], "relaxed_in": "r²SCAN", "starting_structure": "a calculated one from the Alexandria database"}, "ground_state": {"method": "r²SCAN", "program": "dft", "energy_above_hull_meV_per_atom": 102, "magnetic_order": "antiferromagnetic"}, "notes_on_the_results": {"notes": ["The anisotropy is not settled, since the spins' response to spin–orbit coupling could not be solved."]}, "run_times": {"this_calculation": ["r²SCAN single point with force-theorem magnetic anisotropy, stopped by an error (14 atoms, 224 k-points, spin-polarised): 38 s on 16 vCPUs (AMD EPYC)."]}}